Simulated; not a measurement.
{"formula": "CaRh6Zn5", "space_group": "Immm", "property": "plasma frequency and Fermi velocity", "method": {"name": "r²SCAN", "program": "The DFT code and BoltzTraP2 26.3.1", "known_error": "In our tests on 28 metals, its plasma frequencies missed the measured ones by 13% in the median and were mostly too high, most of all in the magnets Fe and FeSn, at 1.7 and 2.6 times the measured."}, "notes": ["BoltzTraP2 interpolated the bands from 1331 irreducible k-points. The sums over the Fermi surface are at 300 K, without spin–orbit coupling. The plasma frequency is Drude's, unscreened. All electrons are taken to have one mean free path λ, which isn't calculated. Correlations that make electrons heavier are left out."], "structure": {"cell": {"a": 4.307, "b": 6.146, "c": 12.861}, "sites": [["Ca", "2a", 0, 0, 0], ["Rh", "4h", 0, 0.2254, 0.5], ["Rh", "8l", 0, 0.2641, 0.1746], ["Zn", "2d", 0.5, 0, 0.5], ["Zn", "4i", 0, 0, 0.3299], ["Zn", "4j", 0.5, 0, 0.1601]], "relaxed_in": "r²SCAN", "starting_structure": "a calculated one from the Alexandria database"}, "values": {"plasma_frequency_eV": 4.9, "rms_fermi_velocity_1e5_m_per_s": 5.07, "resistivity_times_mean_free_path_1e-16_ohm_m2": 10.9, "lowest_plasma_frequency_eV": 4.66, "highest_plasma_frequency_eV": 5.1, "resistivity_times_mean_free_path_along_best_axis_1e-16_ohm_m2": 10.1, "resistivity_times_mean_free_path_along_worst_axis_1e-16_ohm_m2": 11.8}, "ground_state": {"method": "r²SCAN", "program": "dft", "energy_above_hull_meV_per_atom": 87, "magnetic_order": "none"}, "notes_on_the_results": {"notes": ["The plasma frequency is 5.10 eV along b, 4.93 along a and 4.66 along c, with a root mean square of 4.90. On their own k-mesh, these sums have 0.51 states per eV and atom at the Fermi level.", "The resistivity times λ is 10.1 × 10⁻¹⁶ Ω m² along b, 10.7 along a and 11.8 along c, with a harmonic mean of 10.9."]}, "run_times": {"this_property": ["r²SCAN single point with band energies, 8 runs (12 atoms, 243 k-points): from 9 s (bands at 192 k-points) to 33 s (bands at 320 k-points) on 16 vCPUs, summing to 2.4 min.", "BoltzTraP2, band interpolation and Boltzmann transport, 4 runs (12 atoms, 9 bands): from 6 s (77 irreducible k-points) to 16 s (1,331 irreducible k-points) on 4 vCPUs (AMD EPYC), summing to 37 s.", "Together these used 41 vCPU-minutes."]}}